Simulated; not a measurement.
{"formula": "TiNb2Ga2", "space_group": "P4/mbm", "property": "electric field gradients and quadrupole couplings", "method": {"name": "r²SCAN", "program": "dft", "known_error": "In our tests on 74 crystals, 83 quadrupole couplings of various elements lay typically 10% from the measured ones, and within 25% four times in five, though small ones can be far off."}, "notes": ["The gradients are for atoms at rest. Vzz is the tensor's principal value of largest size. A coupling is the size of eQVzz/h, for the isotope's tabulated quadrupole moment Q (Stone, IAEA, INDC(NDS)-0833, 2021)."], "caution": "Some of these results are doubtful; see the notes after them.", "values": {"sites": {"Ti": {"Vzz_1e21_V_per_m2": 1.03, "asymmetry": 0.0, "isotope": "49Ti", "quadrupole_coupling_size_MHz": 6.17, "highest_NQR_line_MHz": 1.32}, "Nb": {"Vzz_1e21_V_per_m2": 1.64, "asymmetry": 0.45, "isotope": "93Nb", "quadrupole_coupling_size_MHz": 12.7, "highest_NQR_line_MHz": 2.08}, "Ga": {"Vzz_1e21_V_per_m2": -1.78, "asymmetry": 0.29, "Vzz_axis": "at right angles to c", "isotope": "69Ga", "quadrupole_coupling_size_MHz": 7.37, "highest_NQR_line_MHz": 3.74}}}, "structure": {"cell": {"a": 6.872, "c": 3.514}, "sites": [["Ti", "2a", 0, 0, 0], ["Nb", "4h", 0.1735, 0.6735, 0.5], ["Ga", "4g", 0.3725, 0.8725, 0]], "relaxed_in": "r²SCAN", "starting_structure": "a calculated one from the Alexandria database"}, "ground_state": {"method": "r²SCAN", "program": "dft", "energy_above_hull_meV_per_atom": 27, "magnetic_order": "none"}, "notes_on_the_results": {"notes": ["By Löwdin's projections, Ga's p orbital along the axis of Vzz holds 0.90 electrons, and the two across it 0.81 each on average. These counts move charge from anions to cations, so they compare only between sites with like neighbours, and to about 0.03 electron. In our tests an imbalance of under 0.2 electron followed the gradient poorly.", "At Ti and Nb, a coarser mesh of k-points may change the gradient by up to a quarter, or by 0.04 × 10²¹ V/m² where it is small."]}, "run_times": {"this_property": ["r²SCAN single point with electric field gradients (10 atoms, 2,352 k-points): 18 s on 16 vCPUs (AMD EPYC).", "r²SCAN single point with electric field gradients (10 atoms, 1,152 k-points): 36 s on 4 vCPUs (AMD EPYC).", "r²SCAN single point (10 atoms, 504 k-points): 30 s on 4 vCPUs (AMD EPYC).", "Together these used 9.2 vCPU-minutes."]}}